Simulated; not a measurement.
{"conductor": "Mo (bcc)", "space_group": "Im-3m (229)", "shape": "a free-standing (100) film", "atoms_in_the_bare_cut's_repeat": "Mo4", "cover_on_the_upper_face": "H", "nominal_thickness_nm_at_r²SCAN's_lattice": 0.63, "series": ["The (100) films of Mo (bcc), with H on the upper face", "Covers on the 0.63 nm (100) film of Mo (bcc)"], "about": "The ballistic conductance counts the channels that are open along the current, with the atoms at rest. It's the most that this perfect periodic structure could pass, with ideal contacts, and isn't a resistivity: a real line conducts far less once it's longer than a mean free path, and roughness can scatter its surface's states most.", "method": "Plane-wave PAW DFT in VASP, in r²SCAN, PBEsol and RPBE, at 450 eV, with the datasets H and Mo_pv, about 13 Å of vacuum and no dipole correction. The structure is r²SCAN's, and in PBEsol and RPBE it's scaled evenly to that method's own bulk volume, without being relaxed again. The self-consistent run, which gives the work function, has a Gaussian smearing of 0.06 eV, and k-points that span 60 Å or more. In its fixed potential we took the bands and their slopes at 1657 k-points in r²SCAN, on a mesh that is 3 times as fine near the Fermi level. Our own script then continued each level linearly across its cell of that mesh, found the chemical potential at 300 K, and averaged the number of open channels over the electrons' energies. The bulk's values are calculated likewise, along the same direction. The nominal thickness is that of a layer that holds the conductor's atoms at the bulk's mean volume for an atom. The adsorption energy is over the bare film and half of a molecule of H2, at 0 K and with no zero-point energy, so a negative one binds. 1 fΩ m² is 10⁻¹⁵ Ω m², and one quantum is 77.5 µS.", "structure_found_by": "It's a flat cut through the crystal. It keeps r²SCAN's bulk lattice along its plane, in the shortest repeat. PBEsol relaxed all its atoms, both as cut and from a shaken start with no symmetry. The shaken one ended no lower, to within 4 meV, so r²SCAN then relaxed the other. Longer repeats and other packings weren't searched, so it needn't be the lowest form, and a real film might reconstruct or break up. One H atom in each repeat was then set on the upper face at 6 places in turn, and the whole film was shaken and relaxed in PBEsol. Those ended up to 0.08 eV apart, and r²SCAN relaxed the lowest, in any symmetry that it nearly had and that cost it no energy. It did the same for the next that was over 0.02 eV higher, and this is the lower of the two. Other coverages, other orders and starts beneath the face weren't tried. The cover has one atom in each repeat of the bare film, or 10.1 per nm². It's perfectly ordered, so it changes the bands but scatters nothing. Its atoms lie 3.2 Å apart, in rows that are 3.2 Å apart and run at 0° to [001] and 45° to [011]. r²SCAN's relaxation has 0.1 eV of smearing, and k-points that span 40 Å or more. With those it also tried a start with parallel moments and one with mixed signs. No moment of 0.1 μB stayed that lowers the cell by 3 meV, so the final runs start with no spin. r²SCAN was also searched again with its final run's settings, from parallel and mixed moments, and the lowest settled state is taken if it's over 3 meV lower, in that method alone and with no further relaxation. The bare film, with which it's compared, is magnetic.", "tests": "Our sums gave free electrons' exact conductance within 1% in one, two and three dimensions, but they can miscount at a node or a small gap, usually upwards, unless the mesh there is very fine. Several metals' bulk conductances are within about 1% of those that a second code, our DFT code, gave by another method, and CoSi's and CuAl2's within 3%. A finer mesh moved most tested bulks' by at most about 1%. In seven films, of Cu, Ru, Mo, NiAl, MoP, CoSi and NbAs, a cutoff of 600 eV, 5 Å more vacuum, denser k-points or a finer mesh for the bands moved r²SCAN's conductance by at most 1.1%, its excess energy by 0.4% and its work function by 0.03 eV (0.7%). ", "lab_check": "The conductance hasn't been checked against measurements. The work functions missed our check, on 24 clean faces of ten elements, in films of 1.5 nm or more, against Derry, Kern and Worth's recommended values (as arXiv:1902.07811 quotes them). On average r²SCAN's were 0.28 eV (5.9%) off, PBEsol's 0.20 eV (4.2%) and RPBE's 0.41 eV (8.7%), mostly too low, where our mark was 5%. Their changes between faces were 38 to 43% off, against a mark of 35%, though about 89% had the right sign.", "doubts": ["Some of these results are doubtful; see the notes after them."], "results": {"r²SCAN": {"ballistic_conductance_along": {"[001]": {"in_quanta_of_2e2_over_h_per_nm_of_width": 8.78, "per_area_of_the_cross_section_per_fOhm_m2": 1.08, "the_bulk's_per_fOhm_m2": 1.23, "over_the_bulk's": 0.876, "over_the_bare_film's": 0.901, "quanta_with_the_chemical_potential_shifted_by_eV": {"-0.2": 9.21, "-0.1": 9.48, "+0.1": 7.71, "+0.2": 7.05}, "conductivity_over_the_bulk's_if_all_states_had_one_lifetime": 0.528}, "[011]": {"in_quanta_of_2e2_over_h_per_nm_of_width": 8.38, "per_area_of_the_cross_section_per_fOhm_m2": 1.03, "the_bulk's_per_fOhm_m2": 1.15, "over_the_bulk's": 0.895, "over_the_bare_film's": 0.929, "quanta_with_the_chemical_potential_shifted_by_eV": {"-0.2": 9.21, "-0.1": 8.9, "+0.1": 7.71, "+0.2": 7.22}, "conductivity_over_the_bulk's_if_all_states_had_one_lifetime": 0.485}}, "density_of_states_at_the_chemical_potential_per_eV_and_atom_of_the_conductor": 0.942, "the_bulk's_density_of_states": 0.543, "mean_of_the_two_faces'_work_functions_eV": 4.2, "adsorption_energy_eV_per_atom": -0.66, "another_state_of_the_spins": {"from": "larger starting moments", "the_cell's_energy_over_the_state_above_eV": 0.0, "moments_muB": {"least": -0.17, "most": 0.51, "sum": 0.32}}}, "PBEsol": {"lengths_scaled_by": 0.992, "ballistic_conductance_along": {"[001]": {"in_quanta_of_2e2_over_h_per_nm_of_width": 9.13, "per_area_of_the_cross_section_per_fOhm_m2": 1.13, "the_bulk's_per_fOhm_m2": 1.31, "over_the_bulk's": 0.861, "over_the_bare_film's": 0.814, "quanta_with_the_chemical_potential_shifted_by_eV": {"-0.2": 10.2, "-0.1": 9.67, "+0.1": 7.91, "+0.2": 7.2}, "conductivity_over_the_bulk's_if_all_states_had_one_lifetime": 0.496}, "[011]": {"in_quanta_of_2e2_over_h_per_nm_of_width": 8.6, "per_area_of_the_cross_section_per_fOhm_m2": 1.07, "the_bulk's_per_fOhm_m2": 1.23, "over_the_bulk's": 0.863, "over_the_bare_film's": 0.863, "quanta_with_the_chemical_potential_shifted_by_eV": {"-0.2": 9.76, "-0.1": 8.89, "+0.1": 7.91, "+0.2": 7.25}, "conductivity_over_the_bulk's_if_all_states_had_one_lifetime": 0.444}}, "density_of_states_at_the_chemical_potential_per_eV_and_atom_of_the_conductor": 1.1, "the_bulk's_density_of_states": 0.584, "mean_of_the_two_faces'_work_functions_eV": 4.37, "adsorption_energy_eV_per_atom": -0.73}, "RPBE": {"lengths_scaled_by": 1.0062, "ballistic_conductance_along": {"[001]": {"in_quanta_of_2e2_over_h_per_nm_of_width": 8.94, "per_area_of_the_cross_section_per_fOhm_m2": 1.09, "the_bulk's_per_fOhm_m2": 1.25, "over_the_bulk's": 0.876, "over_the_bare_film's": 0.813, "quanta_with_the_chemical_potential_shifted_by_eV": {"-0.2": 9.53, "-0.1": 9.48, "+0.1": 7.78, "+0.2": 7.01}, "conductivity_over_the_bulk's_if_all_states_had_one_lifetime": 0.517}, "[011]": {"in_quanta_of_2e2_over_h_per_nm_of_width": 8.43, "per_area_of_the_cross_section_per_fOhm_m2": 1.03, "the_bulk's_per_fOhm_m2": 1.17, "over_the_bulk's": 0.881, "over_the_bare_film's": 0.861, "quanta_with_the_chemical_potential_shifted_by_eV": {"-0.2": 9.27, "-0.1": 8.84, "+0.1": 7.76, "+0.2": 7.12}, "conductivity_over_the_bulk's_if_all_states_had_one_lifetime": 0.466}}, "density_of_states_at_the_chemical_potential_per_eV_and_atom_of_the_conductor": 1.07, "the_bulk's_density_of_states": 0.602, "mean_of_the_two_faces'_work_functions_eV": 4.1, "adsorption_energy_eV_per_atom": -0.48}}, "agreement_on_the_conductance_per_area": {"[001]": {"range_across_methods_as_percent_of_their_mean": 5, "it_is": "below the bulk's in every method"}, "[011]": {"range_across_methods_as_percent_of_their_mean": 3, "it_is": "below the bulk's in every method"}}, "inside_the_film": {"about": "In r²SCAN. The shares of the conductance along [001] weigh each state by its projections on the atoms' spheres, which favour d orbitals.", "layers": 4, "spacings_of_the_top_layers_in_the_bulk_and_here_A": [[1.577, 1.432], [1.577, 1.667], [1.577, 1.361]], "the_cover": {"atoms_per_nm2": 10.1, "height_over_the_conductor's_highest_atom_A": 1.05, "bonds_within_1.25_times_its_shortest_A": {"Mo": [1.9, 1.9]}, "percent_of_the_conductance": 0.5}, "percent_of_the_conductance_by_layer_from_the_top": [["Mo", 26.7], ["Mo", 17.7], ["Mo", 14.4], ["Mo", 40.7]]}, "structure_in_r²SCAN": {"repeat_A": [[3.1541, 0.0, 0.0], [0.0, 3.1541, 0.0]], "currents'_directions": {"[001]": [1.0, 0.0, 0.0], "[011]": [0.707, -0.707, 0.0]}, "atoms_A": [["Mo", 1.639, 1.581, 7.503], ["Mo", 0.059, 0.004, 8.865], ["Mo", 1.64, 1.581, 10.532], ["Mo", 0.069, 0.004, 11.964], ["H", 0.096, 1.581, 13.016]]}, "notes_on_the_results": {"doubts": ["In r²SCAN two starts ended in different states of the spins. ", "Of the bare film. It has moments in r²SCAN, unlike the bulk in these runs. r²SCAN tends to overestimate a metal's moments, so they may be too large or spurious.", "Of the bare film. The methods differ by over half on the largest moment, which is part of their spread."]}, "run_times": ["r²SCAN relaxation of a bulk crystal, in VASP, 2 runs (1 atoms): 13 to 24 s each on 16 vCPUs (AMD EPYC).", "r²SCAN bands of a bulk crystal, in VASP (1 atoms): 185 s on 16 vCPUs (AMD EPYC).", "PBEsol relaxation of a bulk crystal, in VASP, 2 runs (1 atoms): 6 to 12 s each on 16 vCPUs (AMD EPYC).", "PBEsol bands of a bulk crystal, in VASP (1 atoms): 104 s on 16 vCPUs (AMD EPYC).", "RPBE relaxation of a bulk crystal, in VASP, 2 runs (1 atoms): 9 to 10 s each on 16 vCPUs (AMD EPYC).", "RPBE bands of a bulk crystal, in VASP (1 atoms): 79 s on 16 vCPUs (AMD EPYC).", "PBEsol relaxation of a film, in VASP, 10 runs (4 to 5 atoms): 25 to 504 s each on 16 vCPUs (AMD EPYC, Intel Xeon).", "r²SCAN relaxation of a film, in VASP, 4 runs (4 to 5 atoms): 95 to 795 s each on 16 vCPUs (AMD EPYC, Intel Xeon).", "r²SCAN single point of a film, in VASP, 12 runs (4 to 5 atoms): 144 to 1,385 s each on 16 vCPUs (AMD EPYC, Intel Xeon).", "r²SCAN bands of a film, in VASP, 2 runs (4 to 5 atoms): 2,200 to 2,729 s each on 16 vCPUs (AMD EPYC).", "r²SCAN single point of a bulk crystal, in VASP (1 atoms): 25 s on 16 vCPUs (Intel Xeon).", "PBEsol bands of a film, in VASP, 2 runs (4 to 5 atoms): 872 to 1,002 s each on 16 vCPUs (AMD EPYC, Intel Xeon).", "PBEsol single point of a film, in VASP, 2 runs (4 atoms): 89 to 98 s each on 16 vCPUs (AMD EPYC, Intel Xeon).", "PBEsol single point of a bulk crystal, in VASP (1 atoms): 27 s on 16 vCPUs (Intel Xeon).", "RPBE bands of a film, in VASP, 2 runs (4 to 5 atoms): 959 to 1,170 s each on 16 vCPUs (AMD EPYC, Intel Xeon).", "RPBE single point of a film, in VASP, 2 runs (4 atoms): 101 to 172 s each on 16 vCPUs (AMD EPYC, Intel Xeon).", "RPBE single point of a bulk crystal, in VASP (1 atoms): 15 s on 16 vCPUs (AMD EPYC).", "r²SCAN relaxation of a molecule, in VASP, 2 runs (2 atoms): 26 to 31 s each on 16 vCPUs (AMD EPYC).", "r²SCAN single point of a molecule, in VASP (2 atoms): 12 s on 16 vCPUs (AMD EPYC).", "PBEsol relaxation of a molecule, in VASP, 2 runs (2 atoms): 6 to 11 s each on 16 vCPUs (AMD EPYC, Intel Xeon).", "PBEsol single point of a molecule, in VASP (2 atoms): 7 s on 16 vCPUs (AMD EPYC).", "RPBE relaxation of a molecule, in VASP, 2 runs (2 atoms): 6 to 25 s each on 16 vCPUs (AMD EPYC).", "RPBE single point of a molecule, in VASP (2 atoms): 8 s on 16 vCPUs (AMD EPYC)."]}